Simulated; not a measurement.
{"formula": "Tl2MnCl2F2", "space_group": "I4/mmm", "property": "band gap", "method": {"name": "HSE06, without phonons or spin–orbit coupling, but for the values that name the coupling", "program": "dft", "known_error": "In our tests on 44 magnetic insulators of 3d metals, HSE06 missed the measured gap, mostly an edge of absorption, by 0.7 eV on average, and was usually too wide."}, "notes": ["Whether the gap is direct is judged in the zone of the magnetic cell, which is twice as large as the crystal's primitive cell and folds its bands.", "Excitations within a partly filled d shell can absorb light far below this gap.", "That is with the moments along c, and is only an estimate, since a magnet's band edges may be other states in the two methods.", "The remaining notes are on the crystal's structure and ground state.", "r²SCAN+U+rVV10 can choose the wrong magnetic order, or give one to a crystal that really has none."], "structure": {"cell": {"a": 4.37, "c": 15.586}, "sites": [["Tl", "4e", 0, 0, 0.3699], ["Mn", "2a", 0, 0, 0], ["Cl", "4e", 0, 0, 0.1625], ["F", "4c", 0, 0.5, 0]], "relaxed_in": "r²SCAN+U+rVV10 (U = 1.7 eV on Mn)", "starting_structure": "a calculated one from the Alexandria database"}, "values": {"band_gap_eV": 4.1, "gap_type": "indirect", "least_direct_gap_eV": 4.14, "band_gap_with_spin_orbit_eV": 3.87, "sizes_of_the_largest_moments_within_atomic_spheres_μB": {"Mn": 4.31}}, "ground_state": {"method": "r²SCAN+U+rVV10", "program": "dft", "energy_above_hull_meV_per_atom": 28, "band_gap_eV": 3.57, "band_gap_with_spin_orbit_eV": 3.33, "magnetic_order": "antiferromagnetic"}, "notes_on_the_results": {"notes": ["The gap with spin–orbit coupling is HSE06's, less the 0.23 eV that the coupling takes from the gap in r²SCAN+U+rVV10 on this structure."]}, "run_times": {"this_property": ["HSE06 single point with band energies (14 atoms, 3×3×3 k-mesh, bands at 6 k-points, spin-polarised): 29 s on 16 vCPUs (Intel Xeon)."]}}